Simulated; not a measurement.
{"formula": "Y4In3Al", "space_group": "P4/mmm", "property": "Bader charges", "method": {"name": "r²SCAN, with Bader's analysis of the density", "program": "our DFT code", "known_error": "In our tests on over 100 crystals, our DFT code's and VASP's mean charges of an element differed by 0.01 e in the median, and by about 0.3 e at most, in perchlorates, where our DFT code's match a calculation with all the electrons."}, "notes": ["A Bader charge is not an oxidation state: in a salt it's usually smaller, and in an alloy it also counts how the atoms share the space.", "Our own script averages the atoms' charges, and gives any maximum of the density on a bond between two like atoms of a non-metal or metalloid to those atoms.", "Electrons between the atoms, as in an electride, count as an atom's unless the density has a maximum there."], "structure": {"cell": {"a": 3.695, "c": 15.059}, "sites": [["Y", "2g", 0, 0, 0.1287], ["Y", "2g", 0, 0, 0.3829], ["In", "1c", 0.5, 0.5, 0], ["In", "2h", 0.5, 0.5, 0.2558], ["Al", "1d", 0.5, 0.5, 0.5]], "relaxed_in": "r²SCAN", "starting_structure": "a calculated one from the Alexandria database"}, "values": {"mean_charges_e": {"Y": 1.38, "In": -1.37, "Al": -1.41}, "mean_basin_volumes_Å3": {"Y": 18.4, "In": 33.8, "Al": 30.5}}, "ground_state": {"method": "r²SCAN", "program": "our DFT code", "energy_above_hull_meV_per_atom": 47, "magnetic_order": "none"}, "run_times": {"this_property": ["Our DFT code, r²SCAN single point with Bader charges (8 atoms, 484 k-points): 16 s on 4 vCPUs (AMD EPYC)."]}}